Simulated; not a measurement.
{"property": "migration barrier of a dopant or an impurity", "host": "Ir", "host_structure": "fcc", "guest": "Mg", "defect": "Mg on a site of Ir, paired with a vacancy of Ir", "definition": "The highest point of the lowest path that was found on which the guest can travel without end in at least one direction, counted from the defect's lowest form (a form is a relaxed local minimum). As for diffusion in equilibrium, the path needn't pass through that form, though a guest that starts there has to get out of it first. Only paths on which the vacancy stays within 3.9 Å of the guest's site count, so the path has any way that the vacancy needs round the guest as well as their exchange. It leaves out the energy to form the vacancy.", "method": "Plane-wave PAW DFT in our DFT code, on the host's r²SCAN lattice, with the supercell fixed and all atoms free. Forms were relaxed from many starts and joined by climbing-image elastic bands, in r²SCAN at 420 eV, in 108 sites with 2×2×2 k-points. In all it took 7 relaxations and 9 bands in r²SCAN. r²SCAN's barrier is from single points on the deciding structures, at 520 eV with 4×4×4 k-points. It has no spin polarisation. There is no zero-point, thermal, spin–orbit or added dispersion term.", "known_errors": "r²SCAN missed 10 measured activation energies of solutes in Cu and Al by 0.23 eV on average (at worst 0.56 too low). No other host was checked. The search can miss a lower form or path. A second one, with other random starts and twice the effort, moved 3 of 97 barriers by over 0.1 eV. VASP, on the same structures, came within 0.02 eV of 18 r²SCAN barriers of closed-shell defects in hosts with a gap, on average, and 0.11 at worst.", "migration_barrier_eV": {"r2SCAN": 2.68}, "r2SCAN_barrier_is_for_travel": "in all three dimensions", "highest_hop_in_which_the_guest_moves": {"top_over_the_lowest_form_eV": {"r2SCAN": 0.8}, "top_over_its_own_lower_end_in_r2SCAN_as_relaxed_eV": 0.82}, "diffusion_by_thermal_vacancies": {"about": "The activation energy is the formation energy, less the binding (positive if they attract), plus the migration barrier, all in r²SCAN.", "r2SCAN_vacancy_formation_eV": 1.58, "r2SCAN_binding_of_the_lowest_pair_eV": -0.09, "r2SCAN_activation_energy_eV": 4.35}, "directions": {"about": "These are r²SCAN's as relaxed, and those by extent count from form A. Directions and planes are in the conventional cell, and stand for their equivalents, which together may span more dimensions than one path does. All but the lowest had a lighter search, and so are upper bounds.", "r2SCAN_barriers_by_extent_of_travel_eV": {"in all three dimensions": 2.77}}, "path": {"about": "Structures and energies here are r²SCAN's as relaxed, before the final single points, and energies count from form A. A letter stands for all of a form's copies by symmetry, and a hop may be taken either way. Up to five of the lowest forms are listed, with those on the path. Other atoms than those named may lie well off their sites.", "forms": {"A": {"r2SCAN_energy_eV": 0.0, "is": "Mg on a site of Ir, with a site of Ir empty 2.7 Å from its own. Nearest to the guest are 11 Ir at 2.68 to 2.86 Å."}, "B": {"r2SCAN_energy_eV": 0.21, "is": "Mg on a site of Ir, with a site of Ir empty 3.8 Å from its own. Nearest to the guest are 12 Ir at 2.72 to 2.74 Å."}}, "hops": [{"hop": 1, "between": ["A", "B"], "largest_moves": "Ir by 2.6 Å", "r2SCAN_energies_along_it_eV": [0.0, 0.48, 2.11, 2.77, 2.42, 1.47, 0.7, 0.21], "is_the_highest": true}, {"hop": 2, "between": ["A", "A"], "largest_moves": "Mg by 2.4 Å", "r2SCAN_energies_along_it_eV": [0.0, 0.21, 0.66, 0.82, 0.64, 0.21, 0.0]}], "a_sequence_of_hops_that_repeats": [1, 1, 2], "at_the_highest_saddle": "Nearest to the guest are 12 Ir at 2.70 to 2.96 Å."}, "r2SCAN_as_relaxed_by_sites_in_the_supercell_eV": {"108": 2.77}, "structures": {"about": "The cells are the host's r²SCAN ones. The atoms are those within 4.5 Å of the guest, in Å from it, as r²SCAN relaxed them. The saddle needn't lie beside the lowest form.", "space_group": "Fm-3m (225)", "conventional_cell_ang": [[3.844, 0.0, 0.0], [0.0, 3.844, 0.0], [0.0, 0.0, 3.844]], "supercell_ang": [[0.0, 0.0, 11.533], [11.533, 0.0, 0.0], [0.0, 11.533, 0.0]], "lowest_form": ["Mg 0.00 0.00 0.00", "Ir 1.83 -0.10 1.96", "Ir 1.83 -0.10 -1.96", "Ir -0.10 1.83 1.96", "Ir -0.10 1.83 -1.96", "Ir 1.82 -2.02 0.00", "Ir -2.02 1.82 0.00", "Ir -0.11 -2.03 1.92", "Ir -0.11 -2.03 -1.92", "Ir -2.03 -0.11 -1.92", "Ir -2.03 -0.11 1.92", "Ir -2.03 -2.02 0.00", "Ir 3.68 -0.08 0.00", "Ir -0.08 3.68 0.00", "Ir -0.11 -0.11 3.83", "Ir -0.11 -0.11 -3.83", "Ir -0.11 -3.94 0.00", "Ir -3.94 -0.11 0.00"], "highest_saddle": ["Mg 0.00 0.00 0.00", "Ir -0.08 1.86 -1.96", "Ir -0.08 1.86 1.96", "Ir 1.90 -1.94 0.00", "Ir -2.00 1.85 0.00", "Ir 1.83 -0.11 -2.04", "Ir 1.83 -0.11 2.04", "Ir -0.08 -2.00 -1.92", "Ir -0.08 -2.00 1.92", "Ir -2.02 -0.09 -1.92", "Ir -2.02 -0.09 1.92", "Ir -2.00 -2.02 0.00", "Ir 2.80 0.96 0.00", "Ir -0.07 3.71 0.00", "Ir -0.10 -0.09 -3.84", "Ir -0.10 -0.09 3.84", "Ir -0.08 -3.90 0.00", "Ir -3.94 -0.09 0.00"]}, "warnings_in_any_run_including_those_set_aside": {"cutoff_below_recommended": "The cutoff of 420 eV is below the recommended 500 eV."}, "run_times": ["a stretch of the search, which is many r²SCAN relaxations and elastic bands, in our DFT code, 2 runs (107 atoms): 1,268 to 6,476 s each on 16 vCPUs (AMD EPYC).", "r²SCAN single point, at the higher cutoff and on the finer mesh, in our DFT code, 5 runs (107 atoms): 369 to 449 s each on 16 vCPUs (AMD EPYC).", "r²SCAN relaxation and single point of a cell without the pair, in our DFT code, 3 runs (107 to 108 atoms): 378 to 623 s each on 16 vCPUs (AMD EPYC)."]}